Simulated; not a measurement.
{"series": "Ru(acac)2(CO)2* → Ru(CH3C(O)CC(CH3)O)(acac)(CO)2* + H* (acac is acetylacetonate, C5H7O2), on the clean faces of conductors", "what_changes": "the face", "about": "These values are gathered from the members' own records, and the series may have further members that aren't given here. A pair of members is compared in the methods that have both. The methods disagree on it if two put it in opposite orders, each by more than any stated margin, and it's otherwise too close to tell if one is within that margin. Signs are counted likewise. A percentage is null where the mean size is within the margin. Agreement between methods doesn't show that they're right.", "quantities": [{"quantity": "the reaction's energy, in eV", "methods_and_checks": ["Plane-wave PAW DFT. rev-vdW-DF2 made the structures and vibrations, from starts that learned potentials proposed, and r²SCAN+rVV10, optB88-vdW and RPBE are single points on those structures. optB88-vdW is close kin to rev-vdW-DF2, so their agreement shows little, and RPBE has no dispersion, so it binds large fragments too weakly. A star marks what is adsorbed. Each fragment is alone in its cell on a clean face, where a film that grows is crowded and rough. Energies are electronic, with no zero-point energy unless they say so. Against 9 binding energies of H, O and small molecules on Ru, Rh and Ir, derived from measurements, the mean absolute error was 0.33 eV (29% of the mean size) in rev-vdW-DF2, 0.49 (43%) in r²SCAN+rVV10, 0.33 (29%) in optB88-vdW and 0.29 (25%) in RPBE. In rev-vdW-DF2, all of them were too strong. RPBE's error is mostly that of NH₃ and two alkanes, which it binds too weakly or not at all. In rev-vdW-DF2, 7 differences between them of over 0.2 eV (0.61 on average) were 25% off, and 100% had the right sign. So rev-vdW-DF2 missed our pass mark (0.2 eV and 25%, with differences under 50% off and 85% right in sign). Trends between faces are barely tested. No measured case had a halogen, a precursor or a large ligand, or was on Mo or a compound. In all 26 whole reactions that were checked against tabulated enthalpies (of metal halides, carbonyls and RuO₄), all four methods put the way from the gaseous precursor to the film too far uphill, by a mean 1.6 to 1.9 eV a molecule (47% to 57% of the mean size). Their spread doesn't show this error, and how it's shared among the steps is unknown."], "members": [{"member": "CsCl-type RuSi(110)", "note": "Ru(acac)2(CO)2* is taken as it lands from the gas, with no full bond from its Ru to the slab. A form with one may be much lower, and may be the one in which it lands on another face.", "rev-vdW-DF2": -0.63, "r²SCAN+rVV10": -0.7, "optB88-vdW": -0.66, "RPBE": -0.37}, {"member": "RuAl(100)", "note": "Ru(acac)2(CO)2* is taken as it lands from the gas, with no full bond from its Ru to the slab. A form with one may be much lower, and may be the one in which it lands on another face. Ru(CH3C(O)CC(CH3)O)(acac)(CO)2* is 0.16 eV higher in rev-vdW-DF2 in the lowest pose found with no bond past the usual limit.", "rev-vdW-DF2": -0.32, "r²SCAN+rVV10": -0.21, "optB88-vdW": -0.29, "RPBE": -0.55}], "agreement": {"margin": 0.05, "all methods but RPBE": {"on_each_member's_sign": {"agree": 2, "disagree": 0}, "on_each_pair's_order": {"agree": 1, "disagree": 0}}, "all methods": {"on_each_member's_sign": {"agree": 2, "disagree": 0}, "on_each_pair's_order": {"agree": 0, "disagree": 1}}, "r²SCAN+rVV10 against rev-vdW-DF2": {"on_each_member's_sign": {"agree": 2, "disagree": 0}, "on_each_pair's_order": {"agree": 1, "disagree": 0}, "mean_difference": 0.02, "mean_absolute_difference_as_percent_of_the_mean_size": 18.9, "mean_absolute_difference_in_changes_between_members_as_percent_of_their_mean_size": 58.1}, "optB88-vdW against rev-vdW-DF2": {"on_each_member's_sign": {"agree": 2, "disagree": 0}, "on_each_pair's_order": {"agree": 1, "disagree": 0}, "mean_difference": 0.0, "mean_absolute_difference_as_percent_of_the_mean_size": 6.3, "mean_absolute_difference_in_changes_between_members_as_percent_of_their_mean_size": 19.4}, "RPBE against rev-vdW-DF2": {"on_each_member's_sign": {"agree": 2, "disagree": 0}, "on_each_pair's_order": {"agree": 0, "disagree": 1}, "mean_difference": 0.015, "mean_absolute_difference_as_percent_of_the_mean_size": 51.6, "mean_absolute_difference_in_changes_between_members_as_percent_of_their_mean_size": 158.1}}}, {"quantity": "the barrier, as the rise from the reactants to the highest of them, the top and the products, in eV", "methods_and_checks": ["Plane-wave PAW DFT. rev-vdW-DF2 made the structures and vibrations, from starts that learned potentials proposed, and r²SCAN+rVV10, optB88-vdW and RPBE are single points on those structures. optB88-vdW is close kin to rev-vdW-DF2, so their agreement shows little, and RPBE has no dispersion, so it binds large fragments too weakly. A star marks what is adsorbed. Each fragment is alone in its cell on a clean face, where a film that grows is crowded and rough. Energies are electronic, with no zero-point energy unless they say so. Against 15 barriers of small molecules on Ru, Rh, Ir and NiAl, derived from measurements (three are those of functionals that match molecular beams, one of them RPBE), the mean absolute error was 0.41 eV (46% of the mean size) in rev-vdW-DF2, 0.50 (55%) in r²SCAN+rVV10, 0.35 (39%) in optB88-vdW and 0.16 (18%) in RPBE. On average rev-vdW-DF2 put the 7 from the gas 0.56 eV (77%) too low, the 5 splittings on the surface 0.29 eV (31%) too low and the 3 recombinations 0.28 eV (22%) too high. In rev-vdW-DF2, 29 differences between them of over 0.2 eV (0.87 on average) were 58% off, and 86% had the right sign. So rev-vdW-DF2 missed our pass mark (0.2 eV and 25%, with differences under 50% off and 85% right in sign). RPBE met it. Trends between faces are barely tested. No measured case had a halogen, a precursor or a large ligand, or was on Mo or a silicide. In all 26 whole reactions that were checked against tabulated enthalpies (of metal halides, carbonyls and RuO₄), all four methods put the way from the gaseous precursor to the film too far uphill, by a mean 1.6 to 1.9 eV a molecule (47% to 57% of the mean size). Their spread doesn't show this error, and how it's shared among the steps is unknown."], "members": [{"member": "CsCl-type RuSi(110)", "note": "Ru(acac)2(CO)2* is taken as it lands from the gas, with no full bond from its Ru to the slab. A form with one may be much lower, and may be the one in which it lands on another face.", "rev-vdW-DF2": 1.07, "r²SCAN+rVV10": 1.01, "optB88-vdW": 1.13, "RPBE": 1.42}, {"member": "RuAl(100)", "note": "Ru(acac)2(CO)2* is taken as it lands from the gas, with no full bond from its Ru to the slab. A form with one may be much lower, and may be the one in which it lands on another face. Ru(CH3C(O)CC(CH3)O)(acac)(CO)2* is 0.16 eV higher in rev-vdW-DF2 in the lowest pose found with no bond past the usual limit. ", "rev-vdW-DF2": 1.28, "r²SCAN+rVV10": 1.38, "optB88-vdW": 1.5, "RPBE": 1.65}], "agreement": {"margin": 0.05, "all methods but RPBE": {"on_each_member's_sign": {"agree": 2, "disagree": 0}, "on_each_pair's_order": {"agree": 1, "disagree": 0}}, "all methods": {"on_each_member's_sign": {"agree": 2, "disagree": 0}, "on_each_pair's_order": {"agree": 1, "disagree": 0}}, "r²SCAN+rVV10 against rev-vdW-DF2": {"on_each_member's_sign": {"agree": 2, "disagree": 0}, "on_each_pair's_order": {"agree": 1, "disagree": 0}, "mean_difference": 0.02, "mean_absolute_difference_as_percent_of_the_mean_size": 6.8, "mean_absolute_difference_in_changes_between_members_as_percent_of_their_mean_size": 76.2}, "optB88-vdW against rev-vdW-DF2": {"on_each_member's_sign": {"agree": 2, "disagree": 0}, "on_each_pair's_order": {"agree": 1, "disagree": 0}, "mean_difference": 0.14, "mean_absolute_difference_as_percent_of_the_mean_size": 11.9, "mean_absolute_difference_in_changes_between_members_as_percent_of_their_mean_size": 76.2}, "RPBE against rev-vdW-DF2": {"on_each_member's_sign": {"agree": 2, "disagree": 0}, "on_each_pair's_order": {"agree": 1, "disagree": 0}, "mean_difference": 0.36, "mean_absolute_difference_as_percent_of_the_mean_size": 30.6, "mean_absolute_difference_in_changes_between_members_as_percent_of_their_mean_size": 9.5}}}]}